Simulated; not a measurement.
{"series": "Loss of NMe2 from P(NMe2)ₙ as a radical, in the gas", "what_changes": "the number of ligands, n", "about": "These values are gathered from the members' own records, and the series may have further members that aren't given here. A pair of members is compared in the methods that have both. The methods disagree on it if two put it in opposite orders, each by more than any stated margin, and it's otherwise too close to tell if one is within that margin. Signs are counted likewise. A percentage is null where the mean size is within the margin. Agreement between methods doesn't show that they're right.", "quantities": [{"quantity": "the reaction's enthalpy at 298 K, in kJ/mol", "methods_and_checks": ["Single points, in Gaussian bases, on PBE0-D3(BJ) structures, with shared vibrational and spin–orbit terms. CCSD(T) is in a triple-zeta basis, with MP2's correction to quadruple zeta. A member may never have been made. The check that follows covers only the members that are marked as within it. On 36 measured main-group bond enthalpies (nearly all to H, halogens or alkyls, and none of them to Ga or In), ωB97M-V is off by a mean of 10 kJ/mol (3.1%), and passes the marks that were set beforehand."], "members": [{"member": "P(NMe2)3", "ωB97M-V": 292.7, "PBE0-D3(BJ)": 274.0, "r²SCAN-D4": 256.3, "ωB97M(2)": 297.7, "CCSD(T)": 293.7}, {"member": "P(NMe2)2", "ωB97M-V": 266.3, "PBE0-D3(BJ)": 267.1, "r²SCAN-D4": 256.5, "ωB97M(2)": 269.5, "CCSD(T)": 262.3}, {"member": "P(NMe2)", "ωB97M-V": 295.2, "PBE0-D3(BJ)": 277.4, "r²SCAN-D4": 264.2, "ωB97M(2)": 282.9, "CCSD(T)": 273.3}], "agreement": {"margin": 4.0, "all methods": {"on_each_member's_sign": {"agree": 3, "disagree": 0}, "on_each_pair's_order": {"agree": 1, "disagree": 1, "too_close_to_tell": 1}}, "PBE0-D3(BJ) against ωB97M-V": {"on_each_member's_sign": {"agree": 3, "disagree": 0}, "on_each_pair's_order": {"agree": 2, "disagree": 0, "too_close_to_tell": 1}, "mean_difference": -11.9, "mean_absolute_difference_as_percent_of_the_mean_size": 4.4, "mean_absolute_difference_in_changes_between_members_as_percent_of_their_mean_size": 67.5}, "r²SCAN-D4 against ωB97M-V": {"on_each_member's_sign": {"agree": 3, "disagree": 0}, "on_each_pair's_order": {"agree": 1, "disagree": 0, "too_close_to_tell": 2}, "mean_difference": -25.7, "mean_absolute_difference_as_percent_of_the_mean_size": 9.0, "mean_absolute_difference_in_changes_between_members_as_percent_of_their_mean_size": 92.0}, "ωB97M(2) against ωB97M-V": {"on_each_member's_sign": {"agree": 3, "disagree": 0}, "on_each_pair's_order": {"agree": 2, "disagree": 0, "too_close_to_tell": 1}, "mean_difference": -1.37, "mean_absolute_difference_as_percent_of_the_mean_size": 2.4, "mean_absolute_difference_in_changes_between_members_as_percent_of_their_mean_size": 59.9}, "CCSD(T) against ωB97M-V": {"on_each_member's_sign": {"agree": 3, "disagree": 0}, "on_each_pair's_order": {"agree": 2, "disagree": 0, "too_close_to_tell": 1}, "mean_difference": -8.3, "mean_absolute_difference_as_percent_of_the_mean_size": 3.1, "mean_absolute_difference_in_changes_between_members_as_percent_of_their_mean_size": 79.2}}}, {"quantity": "the length of the bond that breaks, in Å", "methods_and_checks": ["Relaxed in PBE0-D3(BJ), in the DFT code. On 33 measured gas-phase bond lengths, PBE0-D3(BJ) is off by a mean of 0.009 Å (0.5%), and passes the marks that were set beforehand."], "members": [{"member": "P(NMe2)3", "PBE0-D3(BJ)": 1.734}, {"member": "P(NMe2)2", "PBE0-D3(BJ)": 1.698}, {"member": "P(NMe2)", "PBE0-D3(BJ)": 1.648}]}]}